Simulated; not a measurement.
{"formula": "FeSiP3O11", "space_group": "R-3c", "property": "effective masses", "method": {"name": "r²SCAN+U without spin–orbit coupling or phonons, as the bare bands' conductivity masses, averaged over each edge's carriers at 300 K", "program": "The DFT code and BoltzTraP2 26.3.1"}, "notes": ["A carrier's mass is the harmonic mean over directions.", "The distance to the next band is the least at one k-point, among the states within 0.1 eV of the edge.", "The moments are held in their order, which a real crystal may have lost at 300 K. Another order, even of nearly the same energy, can halve or double a heavy mass.", "Values are capped at 50 mₑ. A heavier mass is only rough, and the interpolation's noise can make it far too light.", "These masses can depend strongly on the U, and with the same U two codes differed by a quarter in one of our tests. Real carriers in such a crystal may hop as small polarons, which are left out.", "Coordinates of k are in the reciprocal axes of the conventional cell.", "The remaining notes are on the crystal's structure and ground state.", "In our tests on oxides, the gap in r²SCAN with a U missed measured ones by 0.5 eV on average, and was about as often too wide as too narrow.", "r²SCAN+U can choose the wrong magnetic order, or give one to a crystal that really has none."], "caution": "Some of these results are doubtful; see the notes after them.", "structure": {"cell": {"a": 8.326, "c": 39.23}, "sites": [["Fe", "12c", 0, 0, 0.158], ["Si", "12c", 0, 0, 0.0402], ["P", "36f", 0.0005, 0.2945, 0.2133], ["O", "6b", 0, 0, 0], ["O", "18e", 0.2101, 0, 0.25], ["O", "36f", 0.0434, 0.2016, 0.5534], ["O", "36f", 0.0771, 0.2199, 0.8719], ["O", "36f", 0.0898, 0.2256, 0.1887]], "relaxed_in": "r²SCAN+U (U = 2.5 eV on Fe)", "starting_structure": "a measured one from the Crystallography Open Database"}, "values": {"electron_mass_mₑ": "over 50", "electron_masses_by_direction_mₑ": {"in the ab plane": "over 50", "along c": "over 50"}, "electron_density_of_states_mass_mₑ": 46, "effective_density_of_conduction_states_at_300_K_per_cm3": 7.7e+21, "conduction_bottom_at": "zone-boundary point k = (0, 0.5, 1)", "distance_to_the_next_conduction_band_of_its_spin_eV": 0.0, "hole_mass_mₑ": 19, "hole_masses_by_direction_mₑ": {"in the ab plane": 23, "along c": 14}, "hole_density_of_states_mass_mₑ": 14, "effective_density_of_valence_states_at_300_K_per_cm3": 1.4e+21, "valence_top_at": "Γ", "distance_to_the_next_valence_band_of_its_spin_eV": 0.0}, "ground_state": {"method": "r²SCAN+U", "program": "dft", "energy_above_hull_meV_per_atom": 0, "magnetic_order": "antiferromagnetic"}, "notes_on_the_results": {"notes": ["Electrons, whose edge lies at the zone-boundary point k = (0, 0.5, 1): 370 mₑ in the ab plane and 2600 along c, with a harmonic mean of 510. Their density-of-states mass, with all bands and valleys, is 45.7 mₑ. Two bands of one spin meet at the edge.", "Two bands of one spin meet at the valence top."], "on_the_method": {"known_error": "We have no test on magnets or on bands as narrow as its electrons' and holes', whose masses depend strongly on the functional and the U, and whose real carriers often hop as small polarons."}}, "run_times": {"this_property": ["r²SCAN+U single point with band energies, 8 runs (64 atoms, 49 k-points, spin-polarised): from 37 s (bands at 1 k-point) to 7.0 min (bands at 160 k-points) on 16 vCPUs (AMD EPYC), summing to 27 min.", "BoltzTraP2, band interpolation and Boltzmann transport (64 atoms, 40 bands, 78 irreducible k-points): 8 s on 4 vCPUs (AMD EPYC).", "Together these used 7.3 vCPU-hours."]}}